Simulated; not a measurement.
{"formula": "K4Si23", "space_group": "Pm-3n", "property": "sound speeds, the Debye temperature, and rough estimates of the thermal conductivity", "method": {"name": "Christoffel's equation for sound, starting from the crystal as relaxed in BEEF-vdW", "program": "VASP 6.6.1", "run_in": "BEEF-vdW", "by_quantity": ["Debye temperature, longitudinal speed of sound, transverse speed of sound: BEEF-vdW, from the elastic constants"], "in_general": "The elastic constants, from strained cells in the ground state's own method, give the speeds and the Debye temperature. Cahill's model gives the conductivity of a glass, and Slack's formula a rough one for the crystal, with no scattering calculated and the anharmonicity guessed from Poisson's ratio. In our test on 51 measured crystals, with r²SCAN's elastic constants, Slack's was typically off by a factor of 2.6, either way. The ground state's own program gives the stresses. Our own scripts fit the elastic constants to them, and apply the published formulas."}, "values": {"longitudinal_sound_speed_of_a_polycrystal_in_km/s": 7.66, "shear_sound_speed_of_a_polycrystal_in_km/s": 4.68, "Debye_mean_of_the_sound_speeds_in_km/s": 5.17, "highest_sound_speed_in_any_direction_in_km/s": 7.82, "lowest_sound_speed_in_any_direction_in_km/s": 4.41, "acoustic_impedance_of_a_polycrystal_in_MRayl": 18.5, "Debye_temperature_from_the_elastic_constants_in_K": 562, "least_lattice_thermal_conductivity_at_300_K_by_Cahill's_model_in_W/(m_K)": 1.05, "lattice_thermal_conductivity_at_300_K_by_Slack's_formula_in_W/(m_K)": null}, "structure": {"cell": {"a": 10.338}, "sites": [["K", "2a", 0, 0, 0], ["K", "6c", 0.25, 0, 0.5], ["Si", "6d", 0.25, 0.5, 0], ["Si", "16i", 0.1849, 0.1849, 0.1849], ["Si", "24k", 0, 0.1187, 0.3063]], "relaxed_in": "BEEF-vdW", "starting_structure": "a calculated one from the Materials Project"}, "notes_on_the_results": {"notes": ["Sound, from the elastic constants by VASP's BEEF-vdW: in a polycrystal 7.66 km/s lengthwise and 4.68 in shear, from a bulk modulus of 71.1 GPa, a shear modulus of 52.9 GPa and a density of 2.41 g/cm³. Its acoustic impedance is 18.5 MRayl.", "The three waves' speeds in km/s are 7.45, 4.87 and 4.87 along a. Over all directions they range from 4.41 to 7.82.", "Debye temperature: 562 K, from a mean speed of 5.17 km/s, which is over the single crystal's directions and weights the slowest waves most.", "Cahill's model gives 1.05 W/(m K) at 300 K for the conductivity that its lattice would have as a glass, which is roughly the least that it could have.", "In BEEF-vdW it is a metal, whose electrons carry and scatter heat, so Slack's estimate is left out."]}, "run_times": {"this_calculation": ["The learned potential PET-OMat, finite-difference Hessian to precondition DFT's relaxation, 2 runs (54 atoms): 17 to 18 s each on 4 vCPUs (Intel Xeon).", "VASP, BEEF-vdW relaxation in a fixed cell for the elastic constants, 2 runs (54 atoms, 6×6×6 k-mesh, 4 steps): 77 to 92 min each on 32 vCPUs (AMD EPYC).", "Together these used 90 vCPU-hours."]}}